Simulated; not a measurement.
{"formula": "Tl3BiSc2Te6", "space_group": "C2/m", "property": "spin–orbit splittings at the band edges", "method": {"name": "r²SCAN with spin–orbit coupling", "program": "dft", "known_error": "In our tests on 11 semiconductors with no atom heavier than tellurium, r²SCAN's split-off energies were typically 5% under the measured ones (in Carrier and Wei, arXiv:cond-mat/0403409), while its gaps are usually too narrow, and its spin splittings have had only one test against measurement (Sakano et al., arXiv:1205.3005)."}, "notes": ["The bands, and so the gap, were made self-consistent with spin–orbit coupling, with no atom moved.", "The remaining notes are on the crystal's structure and ground state.", "Without spin–orbit coupling, the gap in r²SCAN+rVV10 of a compound of Pb, Bi or Po can be far wider than the real one, as it is in PbTe and Bi₂Te₃.", "With spin–orbit coupling a gap in r²SCAN+rVV10 is usually too narrow, so it needn't be nearer the real one than the gap without."], "structure": {"cell": {"a": 7.511, "b": 13.003, "c": 8.353, "beta": 107.42}, "sites": [["Tl", "2a", 0, 0, 0], ["Tl", "4g", 0, 0.3395, 0], ["Bi", "2d", 0, 0.5, 0.5], ["Sc", "4h", 0, 0.1679, 0.5], ["Te", "4i", 0.2187, 0, 0.707], ["Te", "8j", 0.2453, 0.3252, 0.7111]], "relaxed_in": "r²SCAN+rVV10", "starting_structure": "a calculated one from the Alexandria database"}, "values": {"r²SCAN_gap_without_the_coupling_eV": 0.4, "r²SCAN_gap_with_the_coupling_eV": 0.0}, "ground_state": {"method": "r²SCAN+rVV10", "program": "dft", "energy_above_hull_meV_per_atom": 6, "magnetic_order": "none"}, "notes_on_the_results": {"notes": ["With the coupling any gap is under 0.05 eV in this functional, so there are no band edges to tell of.", "The remaining notes are on the crystal's structure and ground state.", "Spin–orbit coupling takes the ground state's density of states at the Fermi level from 0.00 to 0.04 per eV per atom."]}, "run_times": {"this_property": ["r²SCAN single point, 2 runs (12 atoms): 5 s (3×3×3 k-mesh) and 12 s (100 k-points) on 4 vCPUs (AMD EPYC).", "r²SCAN single point with band energies, 2 runs (12 atoms, 63 k-points): 9 s (bands at 40 k-points) and 16 s (bands at 119 k-points) on 16 vCPUs (Intel Xeon).", "r²SCAN+SOC single point with band energies (12 atoms, 36 k-points, with a search for the band edges over many further k-points): 14 s on 16 vCPUs (AMD EPYC).", "Together these used 12 vCPU-minutes."]}}